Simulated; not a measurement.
{"formula": "CdUBr6", "space_group": "C2/m", "property": "electric field gradients and quadrupole couplings", "method": {"name": "r²SCAN+rVV10", "program": "dft", "known_error": "In our tests on 74 crystals, none a known magnet or with a U, 83 quadrupole couplings lay typically 10% from the measured ones, but small ones can be far off, and in four salts with nearly degenerate d orbitals Fe's Mössbauer splittings were mostly 1.6 to 3 times too large."}, "notes": ["The gradients are for atoms at rest. Vzz is the tensor's principal value of largest size. A coupling is the size of eQVzz/h, for the isotope's tabulated quadrupole moment Q (Stone, IAEA, INDC(NDS)-0833, 2021). A site's number counts its element's sites in the structure's order.", "Spin–orbit coupling is left out, which can move the gradients at and beside U. In our tests it moved some heavy elements' by next to nothing, and Bi's in Bi₂Se₃ by over half.", "The gradients are those of the magnetic state, whose order, uneven filling of the orbitals or slight distortion can give a site a gradient or an asymmetry that the structure's symmetry forbids. Where it makes a site's atoms differ, the largest is given. An NQR line leaves out the hyperfine field of that order, which would split it.", "The remaining notes are on the crystal's structure and ground state.", "A partly filled 5f shell has several states in r²SCAN, and a calculation can end in one that is up to 0.1 eV per atom above the lowest, with another gap and another ranking of the magnetic orders.", "The ground state's moments on uranium are the spins alone, without the orbital moments that spin–orbit coupling brings. The real moments on uranium, and their order, may be quite different, or they may vanish.", "r²SCAN puts the filled 5f levels of uranium too high and the empty ones too low, so the real gap may be much wider than r²SCAN's, as it was by 1.5 to 2 eV in our tests of three dioxides.", "r²SCAN+rVV10 can choose the wrong magnetic order, or give one to a crystal that really has none."], "caution": "Some of these results are doubtful; see the notes after them.", "values": {"sites": {"Cd": {"Vzz_1e21_V_per_m2": -2.18, "asymmetry": 0.39}, "U": {"Vzz_1e21_V_per_m2": null}, "Br1": {"Vzz_1e21_V_per_m2": -15.2, "asymmetry": 0.79, "Vzz_axis": "along b", "isotope": "79Br", "quadrupole_coupling_size_MHz": 114, "highest_NQR_line_MHz": 62.4}, "Br2": {"Vzz_1e21_V_per_m2": -14.8, "asymmetry": 0.82, "Vzz_axis": "at 90° to its shortest bond (to Cd)", "isotope": "79Br", "quadrupole_coupling_size_MHz": 111, "highest_NQR_line_MHz": 61.3}}}, "structure": {"cell": {"a": 6.729, "b": 11.61, "c": 6.901, "beta": 90.46}, "sites": [["Cd", "2a", 0, 0, 0], ["U", "2c", 0, 0, 0.5], ["Br", "4i", 0.3263, 0, 0.7503], ["Br", "8j", 0.1655, 0.1628, 0.2504]], "relaxed_in": "r²SCAN+rVV10", "starting_structure": "a calculated one from the Alexandria database"}, "ground_state": {"method": "r²SCAN+rVV10", "program": "dft", "energy_above_hull_meV_per_atom": 58, "magnetic_order": "ferromagnetic", "kind_of_order_is_decided_in_this_method": false}, "notes_on_the_results": {"notes": ["In 10²¹ V/m², Vzz comes out as +11.8 (asymmetry 0.83) at U. That isn't given as a value, since the f shell may be partly filled, and this calculation can't be relied on for which of its orbitals are filled.", "By Löwdin's projections, Br1's p orbital along the axis of Vzz holds 1.86 electrons, and the two across it 1.74 each on average; Br2's p orbital along the axis of Vzz holds 1.86 electrons, and the two across it 1.74 each on average. These counts move charge from anions to cations, so they compare only between sites with like neighbours, and to about 0.03 electron. In our tests an imbalance of under 0.2 electron followed the gradient poorly.", "Where the asymmetry is near 1, Vzz's sign and axis say little.", "The remaining notes are on the crystal's structure and ground state.", "The crystal's structure is within 0.1 Å of space group P-31m.", "The magnetic order is undecided, since the lowest states are too close to rank with confidence.", "The magnetic order is in doubt, since the runs that ranked the orders may have filled the orbitals differently."]}, "run_times": {"this_property": ["r²SCAN+rVV10 single point with electric field gradients (8 atoms, 144 k-points, spin-polarised): 39 s on 16 vCPUs (Intel Xeon).", "r²SCAN+rVV10 single point (8 atoms, 144 k-points, spin-polarised): 27 s on 16 vCPUs (Intel Xeon).", "Together these used 18 vCPU-minutes."]}}